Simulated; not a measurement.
{"formula": "Rb2Na3TlI6", "space_group": "C2/m", "property": "orbital make-up of the electronic states", "method": {"name": "r²SCAN+rVV10, with Löwdin's projections of the states", "program": "our DFT code", "known_error": "In our tests on 61 crystals, our DFT code and VASP agreed within 0.05 eV on a centre and 1 point on a share nine times in ten, but another choice of orbitals often changes a share by 10 to 60% of itself, and typically moves a centre by 0.1 eV, or by 0.3 for an early metal's d and 0.7 for a metal's p."}, "notes": ["Our DFT code projects the states on free atoms' orbitals, made orthogonal by Löwdin's method, and our own script averages over energy, so counts and shares are approximate.", "A shell's centre is the mean energy of the middle 80% of its filled states, over all its element's atoms, and its marks are the means around their 10% and 90% points. Its count includes its share of the bonds, so a formally empty shell has one too.", "Energies are from the valence-band top, and states are counted down to −17 eV. A shell may have gaps between its marks, so its centre is a mean and needn't be a level. Weight in a distant band can pull a mark far out, and the centre too.", "The shares of the highest filled and the lowest empty state are means over any states that are degenerate with them. Those within 0.3 eV can differ, since a flatter band nearby can outweigh that state.", "The rest of the states lies in shells that aren't named, such as most elements' outer s, or in no orbital, as between the atoms. Most metals' empty p shells aren't projected on, so their neighbours' counts and shares take in part of that weight.", "These states are calculated without spin–orbit coupling, which would split I 5p, Rb 4p and Tl 6p.", "The remaining notes are on the crystal's structure and ground state.", "Without spin–orbit coupling, the gap in r²SCAN+rVV10 of a halide of Tl or Pb is typically about 10% too narrow.", "With spin–orbit coupling a gap in r²SCAN+rVV10 is usually too narrow, so it needn't be nearer the real one than the gap without."], "structure": {"cell": {"a": 21.114, "b": 4.74, "c": 9.73, "beta": 105.45}, "sites": [["Rb", "4i", 0.3346, 0, 0.1705], ["Na", "2a", 0, 0, 0], ["Na", "4i", 0.3331, 0, 0.6669], ["Tl", "2c", 0, 0, 0.5], ["I", "4i", 0.1586, 0, 0.102], ["I", "4i", 0.1719, 0, 0.5598], ["I", "4i", 0.4914, 0, 0.7615]], "relaxed_in": "r²SCAN+rVV10", "starting_structure": "a calculated one from the Alexandria database"}, "values": {"filled_shells": {"Rb 4p": {"electrons_per_atom": 6.0, "centre_eV": -10.02, "lower_mark_eV": -10.2, "upper_mark_eV": -9.9}, "Tl 6s": {"electrons_per_atom": 2.0, "centre_eV": -3.9, "lower_mark_eV": -4.6, "upper_mark_eV": -0.3}, "Tl 6p": {"electrons_per_atom": 0.9, "centre_eV": null, "lower_mark_eV": null, "upper_mark_eV": -1.0}, "I 5p": {"electrons_per_atom": 5.6, "centre_eV": -1.23, "lower_mark_eV": -2.0, "upper_mark_eV": -0.6}}, "shares_within_0.3_eV_of_the_valence_band_top_percent": {"I 5p": 79, "Tl 6s": 19, "the rest": 2}, "shares_within_0.3_eV_of_the_conduction_band_bottom_percent": {"Tl 6p": 66, "I 5p": 11, "the rest": 22}, "shares_of_the_highest_filled_state_percent": {"I 5p": 79, "Tl 6s": 20, "the rest": 1}, "shares_of_the_lowest_empty_state_percent": {"Tl 6p": 70, "I 5p": 13, "the rest": 17}}, "ground_state": {"method": "r²SCAN+rVV10", "program": "our DFT code", "energy_above_hull_meV_per_atom": 19, "magnetic_order": "none"}, "notes_on_the_results": {"notes": ["Part of Tl 6p lies far down, among the s bands, which pull its lower mark down to −11.4 eV, and can pull its centre too, which comes out at −2.95 eV, so neither is given as a value.", "The highest energy at which Rb 4p holds most of the states is −9.84 eV, and the next band begins 5.20 eV above that."]}, "run_times": {"this_property": ["Our DFT code, r²SCAN+rVV10 single point with density of states (12 atoms, 108 k-points, 864-point k-mesh for the density of states): 2.3 min on 16 vCPUs (Intel Xeon)."]}}